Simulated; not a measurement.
{"formula": "ZrTiS6", "space_group": "Pm", "property": "electronic permittivity and Born charges", "method": {"name": "HSE06 perturbation theory, with the ions held, on the structure from r²SCAN+rVV10", "program": "dft", "known_error": "In our tests of HSE06 on 19 crystals without moments, the electronic permittivity was typically 2% from the measured one, and at worst 35% too low."}, "notes": ["Those differ slightly, which adds to the error of any difference between the runs, and can by itself fail a check.", "The indices and the reflectance, at normal incidence, hold well below the gap and above the vibrations, and the polarisability is by Clausius and Mossotti's relation. A single permittivity is a mean over directions, and the single index and the reflectance follow from the mean electronic permittivity. The principal indices are listed lowest first, and the birefringence is their spread.", "Tensors have x along a and y in the plane of a and b, and a Born tensor is that of the atom at its site's listed position, with a row for each direction of the field. An element's sites are numbered in the structure's order.", "The structure's stability wasn't tested in HSE06."], "caution": "Some of these results are doubtful; see the notes after them.", "structure": {"cell": {"a": 5.079, "b": 3.523, "c": 8.921, "beta": 97.37}, "sites": [["Zr", "1a", 0, 0, 0], ["Ti", "1b", 0.4313, 0.5, 0.6927], ["S", "1a", 0.1923, 0, 0.528], ["S", "1a", 0.476, 0, 0.8923], ["S", "1a", 0.5917, 0, 0.5251], ["S", "1b", 0.248, 0.5, 0.1791], ["S", "1b", 0.8409, 0.5, 0.1833], ["S", "1b", 0.9517, 0.5, 0.7878]], "relaxed_in": "r²SCAN+rVV10", "starting_structure": "a calculated one from the Materials Project"}, "values": {"electronic_permittivity": 7.57, "refractive_index": 2.75, "principal_refractive_indices": [2.358, 2.799, 3.049], "birefringence": 0.691, "reflectance_below_the_gap": 0.218, "electronic_polarisability_Å3_per_formula_unit": 25.9, "electronic_permittivity_tensor": [[7.84, 0, 0.01], [0, 9.3, 0], [0.01, 0, 5.56]], "born_charges_e": [{"site": "Zr", "mean": 3.43, "tensor": [[2.52, 0, 0.03], [0, 5.45, 0], [0.03, 0, 2.32]]}, {"site": "Ti", "mean": 3.36, "tensor": [[2.83, 0, 0.03], [0, 5.74, 0], [0.03, 0, 1.51]]}, {"site": "S1", "mean": -0.74, "tensor": [[-0.29, 0, -0.22], [0, -1.66, 0], [-0.78, 0, -0.28]]}, {"site": "S2", "mean": -1.79, "tensor": [[-1.98, 0, -0.02], [0, -2.4, 0], [-0.01, 0, -1.01]]}, {"site": "S3", "mean": -0.69, "tensor": [[-0.12, 0, 0.2], [0, -1.68, 0], [0.77, 0, -0.28]]}, {"site": "S4", "mean": -0.85, "tensor": [[-0.39, 0, -0.09], [0, -1.56, 0], [-0.62, 0, -0.61]]}, {"site": "S5", "mean": -0.81, "tensor": [[-0.2, 0, 0.08], [0, -1.6, 0], [0.6, 0, -0.63]]}, {"site": "S6", "mean": -1.9, "tensor": [[-2.37, 0, -0.02], [0, -2.3, 0], [-0.01, 0, -1.03]]}]}, "ground_state": {"method": "r²SCAN+rVV10", "program": "dft", "energy_above_hull_meV_per_atom": 17, "magnetic_order": "none"}, "notes_on_the_results": {"notes": ["The field's first k-mesh was too coarse, so HSE06's response is from a finer one.", "Light that passes straight through the layers has indices of 2.799 and 3.049, which differ by 0.250.", "Where the gap without exact exchange is narrow or closed, as it is here, HSE06's electronic permittivity can be far off.", "The remaining notes are on the crystal's structure and ground state.", "At its size, the gap in r²SCAN+rVV10 is typically 20 to 40% too narrow, by our tests, and can be under half the real one."]}, "run_times": {"this_property": ["HSE06 single point (8 atoms, 48 k-points): 14 s on 16 vCPUs (AMD EPYC).", "HSE06 DFPT permittivity and Born charges with their ground state (8 atoms, 48 k-points): 10 min on 16 vCPUs (AMD EPYC).", "r²SCAN DFPT permittivity and Born charges with their ground state (8 atoms, 48 k-points): 28 s on 16 vCPUs (AMD EPYC).", "r²SCAN DFPT permittivity and Born charges with their ground state (8 atoms, 150 k-points, 702-point k-mesh for the density and further k-points of its own for the field's response): 2.5 min on 4 vCPUs (AMD EPYC 9R45).", "HSE06 DFPT permittivity and Born charges with their ground state (8 atoms, 200 k-points, further k-points of its own for the field's response): 1.9 min on 32 vCPUs (AMD EPYC).", "Together these used 4.1 vCPU-hours."]}}